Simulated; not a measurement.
{"formula": "MgTeO4", "space_group": "Cmmm", "property": "phonon spectrum", "method": {"name": "harmonic phonons by finite displacements in r²SCAN", "program": "The DFT code for the forces and phonopy 4.13 for the interpolation, with our own scripts for the force constants and sums", "known_error": "In our tests of r²SCAN on insulators without moments, the highest optical frequency at Γ, without any longitudinal shift, was typically 1.3% from the measured one (91 crystals) and the entropy at 298 K 1.2% (62), with nine in ten within about 6 and 4%, but one soft polar mode was 30% too low."}, "notes": ["The force constants are from frozen waves at 8 distinct wavevectors, on a superlattice that is at least 11 Å across.", "The LO–TO splitting is from Born charges and ε∞ found by perturbation theory with r²SCAN.", "The optical frequencies at Γ are without the shift of the longitudinal modes.", "The sums over the modes are given whether or not the crystal survives to each temperature, and leave out anharmonicity and thermal expansion.", "An instability between the calculated wavevectors could be missed, as could a weak one to a uniform strain.", "The Debye temperature is that of a Debye spectrum with the same mean frequency, and can lie far from the usual one, which rests on the sound waves.", "The dispersion's lines are in the reciprocal axes of the conventional cell, and run from Γ up to the wave that doubles the primitive cell. A point with * is interpolated, which is least sure for the lowest branches, and can make a real mode imaginary. At ζ = 0 the longitudinal modes have their shift for that direction.", "Wavevectors q are in the reciprocal axes of the conventional cell.", "The values leave out spin–orbit coupling.", "The remaining notes are on the crystal's structure and ground state.", "The gap in r²SCAN is typically 20 to 30% too narrow, by our tests."], "values": {"has_imaginary_modes": false, "highest_frequency_cm-1": 876, "optical_frequencies_at_gamma_cm-1": [128, 213, 260, 310, 322, 417, 427, 443, 446, 483, 556, 596, 651, 758, 789], "highest_longitudinal_frequency_at_gamma_cm-1": 876, "frequencies_at_zone_boundary_cm-1": {"q = (1, 0, 0)": [88, 102, 115, 192, 228, 234, 321, 354, 363, 431, 450, 487, 490, 546, 630, 684, 763, 824], "q = (1, 0, 1/2)": [90, 206, 226, 228, 239, 259, 314, 346, 348, 438, 499, 535, 537, 545, 553, 660, 748, 781], "q = (1/2, 1/2, 0)": [102, 112, 158, 171, 220, 275, 310, 360, 378, 418, 427, 487, 517, 521, 611, 662, 786, 842], "q = (1/2, 1/2, 1/2)": [123, 197, 204, 239, 262, 278, 281, 326, 388, 453, 508, 530, 539, 544, 568, 654, 733, 802], "q = (0, 0, 1/2)": [144, 214, 223, 244, 252, 295, 332, 336, 341, 412, 516, 533, 541, 561, 635, 650, 750, 776]}, "dispersion_cm-1": {"(ζ, 0, 0)": {"ζ = 0": [0, 0, 0, 128, 213, 260, 310, 408, 417, 427, 443, 446, 483, 556, 596, 651, 789, 876], "ζ = 1/4*": [39, 63, 110, 138, 213, 261, 314, 396, 406, 412, 428, 478, 487, 546, 600, 652, 788, 870], "ζ = 1/2*": [76, 102, 163, 167, 218, 256, 325, 366, 377, 397, 443, 493, 512, 519, 611, 658, 779, 857], "ζ = 3/4*": [104, 106, 135, 184, 226, 243, 332, 339, 379, 396, 474, 484, 492, 537, 624, 674, 766, 838], "ζ = 1": [88, 102, 115, 192, 228, 234, 321, 354, 363, 431, 450, 487, 490, 546, 630, 684, 763, 824]}, "(0, ζ, 0)": {"ζ = 0": [0, 0, 0, 128, 213, 308, 322, 385, 417, 427, 443, 446, 483, 556, 651, 693, 758, 789], "ζ = 1/4*": [39, 42, 68, 139, 211, 297, 323, 379, 404, 427, 447, 455, 486, 555, 644, 696, 758, 796], "ζ = 1/2*": [68, 74, 120, 164, 213, 264, 323, 368, 384, 429, 453, 471, 487, 552, 635, 696, 760, 810], "ζ = 3/4*": [84, 95, 132, 184, 223, 237, 322, 358, 368, 430, 453, 483, 488, 548, 631, 689, 762, 821], "ζ = 1": [88, 102, 115, 192, 228, 234, 321, 354, 363, 431, 450, 487, 490, 546, 630, 684, 763, 824]}, "(0, 0, ζ)": {"ζ = 0": [0, 0, 0, 128, 241, 260, 310, 322, 417, 427, 443, 483, 556, 596, 651, 718, 758, 789], "ζ = 1/8*": [48, 63, 114, 149, 261, 272, 298, 302, 412, 429, 454, 485, 557, 587, 650, 710, 757, 788], "ζ = 1/4*": [94, 126, 199, 218, 255, 272, 272, 340, 394, 396, 493, 496, 557, 565, 646, 691, 755, 785], "ζ = 3/8*": [131, 184, 231, 252, 256, 260, 302, 355, 365, 397, 507, 529, 544, 556, 642, 664, 752, 779], "ζ = 1/2": [144, 214, 223, 244, 252, 295, 332, 336, 341, 412, 516, 533, 541, 561, 635, 650, 750, 776]}}, "density_of_states": {"bin_width_cm-1": 50, "percent_of_modes": [0, 2, 7, 6, 10, 10, 8, 8, 5, 6, 12, 5, 3, 6, 2, 5, 4, 0]}, "mean_frequency_cm-1": 417, "mean_frequency_by_element_cm-1": {"Mg": 329, "Te": 253, "O": 480}, "debye_temperature_of_the_mean_frequency_K": 800, "widest_gap_cm-1": 13, "branch_groups": [{"branches": 16, "range_cm-1": [0, 718], "kinetic_energy_percent": {"O": 63, "Mg": 19, "Te": 18}}, {"branches": 2, "range_cm-1": [731, 876], "kinetic_energy_percent": {"O": 92}}], "zero_point_energy_meV_per_atom": 77.5, "vibrational_free_energy_meV_per_atom": {"50 K": 77, "100 K": 77, "200 K": 70, "298 K": 58, "600 K": -15, "1000 K": -165}, "vibrational_entropy_J_per_K_mol_atoms": {"50 K": 0.6, "100 K": 2.9, "200 K": 9.3, "298 K": 15.5, "600 K": 29.8, "1000 K": 41.8}, "isochoric_heat_capacity_J_per_K_mol_atoms": {"50 K": 1.6, "100 K": 5.7, "200 K": 13.2, "298 K": 17.7, "600 K": 22.6, "1000 K": 24.1}, "isochoric_specific_heat_at_298_K_J_per_g_K": 0.492, "mean_on_site_force_constant_N_per_m": {"Mg": 175, "Te": 722, "O": 253}, "rms_displacement_along_one_axis_at_298_K_Å": {"Mg": 0.072, "Te": 0.053, "O": 0.075}, "rms_displacement_along_one_axis_at_0_K_Å": {"Mg": 0.049, "Te": 0.028, "O": 0.053}, "rms_displacement_by_axis_at_298_K_Å": {"Mg": {"a": 0.066, "b": 0.085, "c": 0.061}, "Te": {"a": 0.048, "b": 0.065, "c": 0.044}, "O": {"a": 0.072, "b": 0.086, "c": 0.064}}}, "structure": {"cell": {"a": 6.344, "b": 6.847, "c": 3.07}, "sites": [["Mg", "2a", 0, 0, 0], ["Te", "2c", 0.5, 0, 0.5], ["O", "4h", 0.2078, 0, 0.5], ["O", "4i", 0, 0.3139, 0]], "relaxed_in": "r²SCAN", "starting_structure": "a calculated one from the Open Quantum Materials Database"}, "ground_state": {"method": "r²SCAN", "program": "dft", "energy_above_hull_meV_per_atom": 21, "magnetic_order": "none"}, "notes_on_the_results": {"notes": ["The zone's boundary is listed only where a wave doubles the cell. The softest mode there has 64% of its kinetic energy on Te, 24% on O and 12% on Mg, and moves the atoms mostly along a.", "The remaining notes are on the crystal's structure and ground state.", "The crystal lies 21 meV per atom above another structure of this formula, one from the Materials Project in space group P2/c."]}, "run_times": {"this_property": ["r²SCAN single point, 9 runs (6 atoms, 432 k-points): 9 to 25 s each on 4 vCPUs (Intel Xeon), summing to 3.2 min.", "r²SCAN single point, 35 runs: from 5 s to 18 s (both of those: 12 atoms, 216 k-points) on 16 vCPUs, summing to 5.6 min.", "r²SCAN DFPT permittivity and Born charges with their ground state (6 atoms, 216 k-points, further k-points of its own for the field's response): 46 s on 4 vCPUs (Intel Xeon).", "phonopy, phonon spectrum and thermal properties from given force constants (6 atoms): 2 s on 4 vCPUs (AMD EPYC).", "phonopy, phonon density of states from given force constants (6 atoms): 2 s on 4 vCPUs (AMD EPYC).", "phonopy, phonon dispersion from given force constants (6 atoms): 2 s on 4 vCPUs (AMD EPYC).", "Together these used 1.8 vCPU-hours."]}}